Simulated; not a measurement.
{"formula": "Cu9SbAs2S12", "space_group": "I-42m", "property": "dielectric response", "method": {"name": "r²SCAN perturbation theory, at 0 K", "program": "dft", "known_error": "In our tests against measurements, in r²SCAN, electronic permittivities were typically 5% off (81 crystals)."}, "notes": ["HSE06, or a U, can also open a gap in a crystal that is really a metal, and an insulator's response then doesn't apply to it.", "The remaining notes are on the crystal's structure and ground state.", "The ground state's two gaps alone don't show whether spin–orbit coupling has inverted the bands.", "r²SCAN puts Cu's and Ag's filled d levels too high, so such a compound's gap is typically 0.6 to 1.1 eV too narrow, and can close."], "structure": {"cell": {"a": 5.295, "c": 31.734}, "sites": [["Cu", "2a", 0, 0, 0], ["Cu", "4d", 0, 0.5, 0.25], ["Cu", "4e", 0, 0, 0.3316], ["Cu", "8h", 0, 0.5, 0.0864], ["Sb", "2b", 0, 0, 0.5], ["As", "4e", 0, 0, 0.1679], ["S", "8i", 0.2394, 0.2394, 0.0452], ["S", "8i", 0.2461, 0.2461, 0.2094], ["S", "8i", 0.2514, 0.2514, 0.3732]], "relaxed_in": "r²SCAN", "starting_structure": "a calculated one from the Materials Project"}, "values": {"static_permittivity": null, "electronic_permittivity": null, "ionic_permittivity": null, "refractive_index": null, "principal_refractive_indices": null, "birefringence": null, "reflectance_below_the_gap": null, "electronic_polarisability_Å3_per_formula_unit": null, "static_permittivity_tensor": null, "electronic_permittivity_tensor": null, "born_charges_e": null, "infrared_active_frequencies_cm-1": null, "permittivity_that_each_adds": null, "other_optical_frequencies_cm-1": null, "highest_polar_longitudinal_frequency_cm-1": null}, "ground_state": {"method": "r²SCAN", "program": "dft", "energy_above_hull_meV_per_atom": 22, "magnetic_order": "none"}, "notes_on_the_results": {"notes": ["No permittivity is given. In r²SCAN the crystal has no gap, so it screens a steady field completely.", "The crystal has no gap in r²SCAN, and a separate run found one of 0.63 eV in HSE06. Band gap in HSE06, with spin–orbit coupling: 0.62 eV, against 0.63 eV without it."]}}